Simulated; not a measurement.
{"formula": "Pd5AgGa3", "space_group": "P6_3/mcm", "property": "plasma frequency and Fermi velocity", "method": {"name": "r²SCAN", "program": "The DFT code and BoltzTraP2 26.3.1", "known_error": "In our tests on 28 metals, its plasma frequencies missed the measured ones by 13% in the median and were mostly too high, most of all in the magnets Fe and FeSn, at 1.7 and 2.6 times the measured."}, "notes": ["BoltzTraP2 interpolated the bands from 1037 irreducible k-points. The sums over the Fermi surface are at 300 K, without spin–orbit coupling. The plasma frequency is Drude's, unscreened. All electrons are taken to have one mean free path λ, which isn't calculated. Correlations that make electrons heavier are left out."], "values": {"plasma_frequency_eV": 5.16, "rms_fermi_velocity_1e5_m_per_s": 6.78, "resistivity_times_mean_free_path_1e-16_ohm_m2": 13.4, "lowest_plasma_frequency_eV": 4.78, "highest_plasma_frequency_eV": 5.34, "resistivity_times_mean_free_path_along_best_axis_1e-16_ohm_m2": 12.9, "resistivity_times_mean_free_path_along_worst_axis_1e-16_ohm_m2": 14.6}, "structure": {"cell": {"a": 7.502, "c": 5.52}, "sites": [["Pd", "4d", "1/3", "2/3", 0], ["Pd", "6g", 0.3183, 0, 0.25], ["Ag", "2b", 0, 0, 0], ["Ga", "6g", 0.6459, 0, 0.25]], "relaxed_in": "r²SCAN", "starting_structure": "a calculated one from the Alexandria database"}, "ground_state": {"method": "r²SCAN", "program": "dft", "energy_above_hull_meV_per_atom": 57, "magnetic_order": "none"}, "notes_on_the_results": {"notes": ["The plasma frequency is 5.34 eV in the ab plane and 4.78 along c, with a root mean square of 5.16. On their own k-mesh, these sums have 0.33 states per eV and atom at the Fermi level.", "The resistivity times λ is 12.9 × 10⁻¹⁶ Ω m² in the ab plane and 14.6 along c, with a harmonic mean of 13.4."]}, "run_times": {"this_property": ["r²SCAN single point with band energies, 10 runs (18 atoms, 189 k-points): from 21 s (bands at 84 k-points) to 2.5 min (bands at 518 k-points) on 16 vCPUs (Intel Xeon), summing to 11 min.", "BoltzTraP2, band interpolation and Boltzmann transport, 5 runs (18 atoms, 9 bands): from 7 s (35 irreducible k-points) to 19 s (1,037 irreducible k-points) on 4 vCPUs (AMD EPYC), summing to 55 s.", "Together these used 3.0 vCPU-hours."]}}